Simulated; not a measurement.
{"formula": "LaNiCuGe2", "space_group": "P4/nmm", "property": "plasma frequency and Fermi velocity", "method": {"name": "r²SCAN", "program": "The DFT code and BoltzTraP2 26.3.1", "known_error": "In our tests on 28 metals, its plasma frequencies missed the measured ones by 13% in the median and were mostly too high, most of all in the magnets Fe and FeSn, at 1.7 and 2.6 times the measured."}, "notes": ["BoltzTraP2 interpolated the bands from 300 irreducible k-points. The sums over the Fermi surface are at 300 K, without spin–orbit coupling. The plasma frequency is Drude's, unscreened. All electrons are taken to have one mean free path λ, which isn't calculated. Correlations that make electrons heavier are left out."], "structure": {"origin_choice": 2, "cell": {"a": 4.217, "c": 9.851}, "sites": [["La", "2c", 0.25, 0.25, 0.2516], ["Ni", "2c", 0.25, 0.25, 0.6178], ["Cu", "2a", 0.75, 0.25, 0], ["Ge", "2b", 0.75, 0.25, 0.5], ["Ge", "2c", 0.25, 0.25, 0.8631]], "relaxed_in": "r²SCAN", "starting_structure": "a calculated one from the Open Quantum Materials Database"}, "values": {"plasma_frequency_eV": 4.96, "rms_fermi_velocity_1e5_m_per_s": 6.41, "resistivity_times_mean_free_path_1e-16_ohm_m2": 13.4, "lowest_plasma_frequency_eV": 3.97, "highest_plasma_frequency_eV": 5.38, "resistivity_times_mean_free_path_along_best_axis_1e-16_ohm_m2": 11.2, "resistivity_times_mean_free_path_along_worst_axis_1e-16_ohm_m2": 22.2}, "ground_state": {"method": "r²SCAN", "program": "dft", "energy_above_hull_meV_per_atom": 0, "magnetic_order": "none"}, "notes_on_the_results": {"notes": ["The plasma frequency is 5.38 eV in the ab plane and 3.97 along c, with a root mean square of 4.96. On their own k-mesh, these sums have 0.40 states per eV and atom at the Fermi level.", "The resistivity times λ is 11.2 × 10⁻¹⁶ Ω m² in the ab plane and 22.2 along c, with a harmonic mean of 13.4."]}, "run_times": {"this_property": ["r²SCAN single point with band energies (10 atoms, 256 k-points, bands at 56 k-points): 18 s on 4 vCPUs (AMD EPYC).", "r²SCAN single point with band energies, 4 runs (10 atoms, 256 k-points): from 9 s (bands at 126 k-points) to 19 s (bands at 320 k-points) on 16 vCPUs (AMD EPYC), summing to 60 s.", "BoltzTraP2, band interpolation and Boltzmann transport, 3 runs (10 atoms, 6 bands): from 6 s (56 irreducible k-points) to 8 s (300 irreducible k-points) on 4 vCPUs, summing to 20 s.", "Together these used 19 vCPU-minutes."]}}